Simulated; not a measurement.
{"formula": "NbOF3", "space_group": "Immm", "property": "spin–orbit splittings at the band edges", "method": {"name": "r²SCAN with spin–orbit coupling", "program": "dft", "known_error": "In our tests on 11 semiconductors with no atom heavier than tellurium, r²SCAN's split-off energies were typically 5% under the measured ones (in Carrier and Wei, arXiv:cond-mat/0403409), while its gaps are usually too narrow, and its spin splittings have had only one test against measurement (Sakano et al., arXiv:1205.3005)."}, "notes": ["The bands, and so the gap, were made self-consistent with spin–orbit coupling, with no atom moved.", "The crystal has an inversion, which with time reversal keeps every level twofold, so no band's spins are split.", "Coordinates of k are in the reciprocal axes of the conventional cell.", "The remaining notes are on the crystal's structure and ground state.", "The gap of a halide in r²SCAN+rVV10 is typically 25 to 35% too narrow, by our tests."], "structure": {"cell": {"a": 3.825, "b": 4.063, "c": 8.119}, "sites": [["Nb", "2a", 0, 0, 0], ["O", "2b", 0, 0.5, 0.5], ["F", "2d", 0.5, 0, 0.5], ["F", "4i", 0, 0, 0.2316]], "relaxed_in": "r²SCAN+rVV10", "starting_structure": "a calculated one from the Materials Project"}, "values": {"r²SCAN_gap_without_the_coupling_eV": 2.77, "r²SCAN_gap_with_the_coupling_eV": 2.76, "valence_top_at": "near k = (0.33, 0, 1)", "conduction_bottom_at": "Γ", "valence_spin_splitting_meV": 0, "valence_spin_splitting_coefficient_α_eV_Å": 0, "conduction_spin_splitting_meV": 0, "conduction_spin_splitting_coefficient_α_eV_Å": 0}, "ground_state": {"method": "r²SCAN+rVV10", "program": "dft", "energy_above_hull_meV_per_atom": 96, "magnetic_order": "none"}, "notes_on_the_results": {"notes": ["Without the coupling, neither edge is a threefold level that lies clear of the other bands, so no split-off energy is given.", "The remaining notes are on the crystal's structure and ground state.", "The crystal lies 96 meV per atom above another structure of this formula, one from our own calculations in space group Cmcm."]}, "run_times": {"this_property": ["r²SCAN single point, 2 runs (5 atoms): 5 s (128 k-points) and 8 s (600 k-points) on 4 vCPUs (Intel Xeon).", "r²SCAN single point with band energies, 2 runs (5 atoms, 128 k-points): 6 s (bands at 13 k-points) and 9 s (bands at 173 k-points) on 4 vCPUs (Intel Xeon).", "r²SCAN+SOC single point with band energies (5 atoms, 128 k-points, with a search for the band edges over many further k-points): 5 s on 16 vCPUs (AMD EPYC).", "Together these used 3.2 vCPU-minutes."]}}